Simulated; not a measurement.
{"property": "capture of carriers at a defect's level", "host": "α-quartz SiO₂", "formula": "SiO2", "space_group": "P3_221", "defect": "As on a site of Si next to As on a site of Si", "symbol": "As_Si–As_Si", "level": "(-1/-2)", "series": ["Capture at the levels of As_Si–As_Si in α-quartz SiO₂", "Capture at the (-1/-2) level of As_Si in α-quartz SiO₂, alone and with a neighbouring defect"], "method": "Every value is calculated by DFT, and not measured, in our plane-wave PAW DFT code. Each is under its method's name: the screened hybrid HSE06; DD-r²SCAN, which is r²SCAN with a share of 1/ε∞ = 0.417 of unscreened exact exchange; the middle-range hybrid HISS; or plain r²SCAN, whose gap is too narrow. The cell has 144 sites, on r²SCAN's lattice, with one mean-value k-point and smooth cutoffs centred on 510 eV (HSE06 and HISS) and 540 eV (DD-r²SCAN and r²SCAN). Each charge's start came from a search of many sites, shapes and spins in r²SCAN and HSE06, on an earlier build. HSE06 relaxed those starts. To find two states that a downhill path joins, one charge's structure is then given the other charge and relaxed. Each method relaxed both states at those spins, and followed each along the line through the minima, with closed shells kept unpolarised. Lower electronic states were searched for at both minima's structures, and not at the other points. The points take a looser SCF tolerance than the default, which moved a test's energy by under 0.2 meV. Where the carrier leaves its orbital on the defect, the difference of the two curves is extended as a straight line. Levels have Kumagai and Oba's correction (Phys. Rev. B 89, 195205), and count from that method's own band edges. The ions beyond the cell are added, as a second vibration that a point charge displaces, to the relaxation energies, Huang–Rhys factors, light, barriers and cross-sections. Cross-sections follow Alkauskas, Yan and Van de Walle (Phys. Rev. B 90, 075202), on each method's anharmonic curves. All take HSE06's electron–phonon coupling with the bands within 26 meV of the edge, uncorrected for the cell's charge, and a point charge's Sommerfeld factor at HSE06's harmonic mean mass. That analysis is by our own code. There is no spin–orbit coupling, dispersion term, vibrational entropy or narrowing of the gap by vibrations.", "lab_check": {"result": "This kind missed most of the marks that were set before it was compared with measurements. Only its levels passed. The figures are HSE06's, mostly for Si, Ge and GaN, and no gate oxide or silicon nitride was checked.", "levels": "Passed in HSE06 and DD-r²SCAN, and missed in the other two. 55 of 57 were found, and missed by 0.13 eV on average (10% of the gap), and by up to 0.67. DD-r²SCAN's missed by 0.13, HISS's by 0.18 and r²SCAN's by 0.28. Differences within a host missed by 0.14 eV, which is 90% of their mean size, though those over 0.2 eV had the right sign in 93% of pairs. The only three in oxides (Ga₂O₃ and ZnO) were all about 0.4 eV too shallow (34 to 71% of their depth). HSE06's gaps of GaN and AlN are 8% too narrow, and the other hybrids' 5 to 16% too wide. Oxides' gaps may be further off.", "relaxation_energies": "Missed. 20 were too large by 0.17 eV on average (53% of the measured mean), as an offset and not a factor, and the other hybrids' were larger still. In GaN about 0.07 eV of that comes from how the measured ones are defined. Changes within a host were good to 28%, and those over 0.1 eV had the right sign in 96% of pairs. Ten phonon energies were 37% too low, largely as they leave out the ions beyond the cell.", "light": "Missed. All 16 energies were too low, by 0.45 eV on average (17%; DD-r²SCAN's missed by 12% and HISS's by 11%) and by up to 1.3 in ZnO, though changes over 0.2 eV within a host all had the right sign. Ten widths in GaN were within 11% on average, but their order was unreliable.", "cross_sections": "Missed badly. 30 of 44 got a value. The 16 that release under three times their relaxation energy were off by a median factor of 10, and by up to 10⁵. The other 14 were off by a median factor of about 6,000, and by up to 10¹⁰ or more, nearly all too low, as were all 7 at attractive centres.", "barriers": "Missed. The cross-sections' own had a value for only 11, which missed by 0.02 eV on average, or as much as their size. Of the 16 classical barriers on the curves, 8 were under 0.1 eV, and the rest were 0.12 to 2.3 eV. So a high barrier or a small cross-section here doesn't show that the real capture is slow."}, "known_error": "A random sample, of 69 levels of 25 defects, was repeated in HSE06 in a cell about twice as large, at one k-point. In gaps over 2 eV the levels moved by 0.3% of the gap on average, the relaxation energies by 1.5% of their mean and the barriers by 5% of theirs. In narrower gaps those were 1.3%, 7% and 27%, the last mostly in a few cases. Cross-sections typically moved under twofold, but at worst by over 10⁵ (in Ge). By the later, fuller set of those repeats, about one in nine distances between the minima, and one in seven Huang–Rhys factors, moved by 10% or more. Searching 26 crossings in all coordinates changed their barriers by about 20% of their mean, and lowered 5 by over 0.1 eV. In a small cell, VASP's HSE06 repeated 172 sums of the two relaxation energies to 0.3% of their mean in the wider gaps, and to 0.5% in the narrower. In one more it ended in another electronic state, and was 55% higher. A barrier that rests on an extended curve is rough. Searching 61 defects again, with three times the random moves, found a lower state at 7 of their 183 stable charges (4%).", "definitions": "Q is the mass-weighted distance along the straight line from the higher charge's minimum (x = 0) to the lower's (x = 1). A charge's relaxation energy is its energy at the other's structure above its own minimum. Its phonon energy is from the cell's curvature along Q about that minimum, and its Huang–Rhys factor counts the phonons in its relaxation. A barrier on the curves is the least classical energy at which the two states meet, with the carrier at its band's edge. Tunnelling or a crossing off the line can make a real activation energy far lower, and a repulsive centre's field adds to it. Marcus's is (released − λ)²/4λ, for the mean relaxation energy λ, where the two are within twofold. A capture is inverted if it releases more than the final charge's relaxation energy. Light's energies are vertical ones, between the level and that band's edge. They're given where they lie in the gap and both charges keep the carrier on the defect, and don't show that it glows. A width is at half height, for a Gaussian. It takes one vibration along the line for all those in the cell, and so is narrower than they would give wherever soft and stiff ones both take part. A cross-section is for direct capture by many phonons alone, into one final structure, and is the coefficient over √(3kT/m), with the density-of-states mass. It leaves out capture through excited or hydrogen-like states, other vibrations, Auger capture and light, so a real one can be far larger. The carrier is taken to be in its band, though many oxides trap holes by themselves. A host's atom between the sites, with an empty site beside it, has sometimes just swung aside by about 1 Å, with its bonds whole. A small v is a vacancy.", "notes_with_values_in_HSE06_unless_they_name_another_method": ["Some of these results are doubtful; see the notes after them."], "band_gap_eV": {"HSE06": 7.82, "DD-r²SCAN": 10.58, "HISS": 8.97, "r²SCAN": 6.61}, "level_above_valence_band_eV": {"HSE06": 4.78, "DD-r²SCAN": 6.66, "HISS": 5.52, "r²SCAN": 3.96}, "distance_between_the_minima_u½Å": {"HSE06": 4.73, "DD-r²SCAN": 5.03, "HISS": 4.93, "r²SCAN": 4.69}, "longest_move_of_an_atom_Å": {"HSE06": 0.41, "DD-r²SCAN": 0.46, "HISS": 0.45, "r²SCAN": 0.4}, "part_of_each_relaxation_energy_from_ions_beyond_the_cell_eV": 0.33, "states": [{"charge": -1, "net_spin_μB": 1, "structure_in_HSE06": "One O lies between the sites, with 1 Si at 1.71 Å and 1 As at 1.82 Å. One O lies between the sites, with 1 As at 1.71 Å, 1 Si at 1.84 Å and 1 O at 2.32 Å. One As lies 0.33 Å from a 4-fold site of Si, with 3 O at 1.77 to 1.78 Å. One As lies 0.87 Å from a 4-fold site of Si, with 4 O at 1.71 to 1.85 Å. A 2-fold site of O is empty, 1.24 Å from the O, 1.11 Å from the O and 3.86 Å from the As. A 2-fold site of O is empty, 3.65 Å from the O, 1.79 Å from the O and 1.31 Å from the As. The two empty sites are 2.62 Å apart.", "relaxation_energy_eV": {"HSE06": 1.64, "DD-r²SCAN": 2.02, "HISS": 1.9, "r²SCAN": 1.46}, "phonon_energy_meV": {"HSE06": 30, "DD-r²SCAN": 33, "HISS": 32, "r²SCAN": 28}, "Huang_Rhys_factor": {"HSE06": 47.0, "DD-r²SCAN": 54.0, "HISS": 52.0, "r²SCAN": 42.0}}, {"charge": -2, "net_spin_μB": 0, "structure_in_HSE06": "One O lies between the sites, with 2 Si at 1.69 to 1.80 Å. One As lies 0.38 Å from a 4-fold site of Si, with 3 O at 1.77 to 1.79 Å. One As lies between the sites, with 4 O at 1.73 to 2.23 Å. A 4-fold site of Si is empty, 2.82 Å from the O, 2.73 Å from the As and 1.12 Å from the As. A 2-fold site of O is empty, 3.99 Å from the O, 1.26 Å from the As and 2.67 Å from the As. The two empty sites are 1.62 Å apart.", "relaxation_energy_eV": {"HSE06": 2.08, "DD-r²SCAN": 2.3, "HISS": 2.27, "r²SCAN": 1.94}, "phonon_energy_meV": {"HSE06": 38, "DD-r²SCAN": 40, "HISS": 40, "r²SCAN": 37}, "Huang_Rhys_factor": {"HSE06": 49.0, "DD-r²SCAN": 51.0, "HISS": 51.0, "r²SCAN": 46.0}}], "electron_capture": {"reaction": "As_Si–As_Si(-1) + e⁻ → As_Si–As_Si(-2)", "centre": "repulsive", "energy_released_eV": {"HSE06": 3.04, "DD-r²SCAN": 3.92, "HISS": 3.46, "r²SCAN": 2.64}, "Marcus's_barrier_eV": {"HSE06": 0.19, "DD-r²SCAN": 0.36, "HISS": 0.23, "r²SCAN": 0.13}, "emitted_light_eV": {"HSE06": 0.96, "DD-r²SCAN": 1.62, "HISS": 1.19, "r²SCAN": 0.7}, "its_width_at_0_K_eV": {"HSE06": 0.64, "DD-r²SCAN": 0.65, "HISS": 0.65}, "absorbed_light_that_frees_the_carrier_eV": {"HSE06": 4.68, "DD-r²SCAN": 5.94, "HISS": 5.36, "r²SCAN": 4.1}, "doubts_on_the_cross_section": "A point charge overstates the repulsion of so heavy or weakly screened a carrier.", "direct_multiphonon_cross_section_at_300_K_cm²": {"HSE06": 1.9e-20, "DD-r²SCAN": 4e-23, "HISS": 3.5e-21, "r²SCAN": 1e-19}, "its_range_among_the_hybrids_in_decades": 2.7, "in_HSE06": {"coupling_eV_per_u½Å": 0.033, "coupling_taken_at": "As_Si–As_Si(-2)", "Sommerfeld_factor_at_300_K": 3.5e-05, "coefficient_at_300_K_cm³_per_s": 3.1e-13, "cross_section_cm²": {"150 K": 4.3e-22, "450 K": 1.4e-19}, "its_activation_energy_near_300_K_eV": 0.13}}, "hole_capture": {"reaction": "As_Si–As_Si(-2) + h⁺ → As_Si–As_Si(-1)", "centre": "attractive", "energy_released_eV": {"HSE06": 4.78, "DD-r²SCAN": 6.66, "HISS": 5.52, "r²SCAN": 3.96}, "barrier_rests_on_an_extended_curve_in": "DD-r²SCAN", "barrier_on_the_curves_eV": {"HSE06": "not found, as too few points count", "DD-r²SCAN": "over 2.5", "HISS": "not found, as too few points count", "r²SCAN": "not found, as too few points count"}, "Marcus's_barrier_eV": {"HSE06": 1.15, "DD-r²SCAN": 2.34, "HISS": 1.41, "r²SCAN": 0.75}, "emitted_light_eV": {"HSE06": 3.14, "DD-r²SCAN": 4.64, "HISS": 3.61, "r²SCAN": 2.5}, "its_width_at_0_K_eV": {"HSE06": 0.56, "DD-r²SCAN": 0.59, "HISS": 0.58, "r²SCAN": 0.54}, "absorbed_light_that_frees_the_carrier_eV": {"HSE06": 6.86, "DD-r²SCAN": 8.96, "HISS": 7.78, "r²SCAN": 5.9}, "doubts_on_the_cross_section": "An attractive centre often captures much faster through its hydrogen-like states.", "direct_multiphonon_cross_section_at_300_K_cm²": {"DD-r²SCAN": "under 1e-24"}, "in_HSE06": {"coupling_eV_per_u½Å": 0.019, "coupling_taken_at": "As_Si–As_Si(-1)", "Sommerfeld_factor_at_300_K": 130.0}}, "agreement_between_methods": {"the_level_lies": {"in the gap's upper half": "HSE06, DD-r²SCAN, HISS and r²SCAN"}, "the_electron's_capture_is": {"inverted": "HSE06, DD-r²SCAN, HISS and r²SCAN"}, "the_hole's_capture_is": {"inverted": "HSE06, DD-r²SCAN, HISS and r²SCAN"}, "range_of_λ_among_the_hybrids_as_percent_of_its_mean": 15}, "atoms_in_HSE06": {"orbital_that_takes_the_carrier": "By Löwdin's projections at x = 0.5 and one k-point, which can make like atoms differ, it has 40% on As2 (mostly s), 21% on O2 (mostly p), 16% on O7 (mostly p), 5% on O1 (mostly p) and 5% on O8 (mostly p), and 0% on the half of the atoms that is furthest from the defect.", "bonds_and_near_distances_that_change_most_Å_from_-1_to_-2": ["Si2–O2 2.503 → 1.803", "O2–As2 1.824 → 2.226", "Si2–Si1 2.943 → 2.622", "Si2–O9 1.636 → 1.742", "O5–As2 1.778 → 1.840", "Si1–O1 1.841 → 1.782"], "columns": "atom | place at x = 0, in Å from the defect's middle | move to x = 1, in Å | moments at x = 0 and 1, in μB | Bader charges likewise", "nearest_atoms": ["O1 | 0.31 -0.22 -0.65 | 0.18 -0.01 0.14 | 0.03 0.00 | -1.36 -1.40", "As1 | -2.54 0.37 -0.90 | 0.03 0.02 0.04 | 0.00 0.00 | 2.00 2.01", "As2 | 0.36 -0.45 1.04 | 0.11 -0.21 0.13 | 0.41 0.00 | 2.30 1.89", "O2 | 2.08 0.10 0.81 | 0.39 0.10 -0.09 | 0.19 0.00 | -1.39 -1.61", "Si1 | 2.08 0.20 -0.90 | 0.07 0.02 -0.04 | 0.01 0.00 | 3.33 3.32", "O3 | -3.48 1.66 -1.67 | 0.04 0.01 -0.01 | 0.00 0.00 | -1.50 -1.51", "O4 | -3.83 -0.35 0.08 | -0.01 0.04 -0.01 | 0.00 0.00 | -1.49 -1.49", "O5 | -0.25 1.01 1.85 | 0.13 -0.09 0.03 | 0.05 0.00 | -1.46 -1.50", "O6 | -2.70 -0.80 -2.23 | 0.05 0.01 0.04 | 0.00 0.00 | -1.48 -1.49", "O7 | -1.22 -1.40 1.23 | -0.07 0.04 -0.03 | 0.20 0.00 | -1.44 -1.52", "O8 | 3.79 0.35 -0.71 | 0.10 -0.04 -0.28 | 0.02 0.00 | -1.65 -1.65", "Si2 | 4.58 -0.01 0.64 | -0.31 0.06 -0.04 | 0.00 0.00 | 3.33 3.33", "O9 | 6.13 -0.21 0.17 | -0.17 0.08 0.07 | 0.00 0.00 | -1.67 -1.66"]}, "curves_in_HSE06": {"columns": "x | Q in u½Å | the cell's energy in eV above its own minimum, of As_Si–As_Si(-1) | of As_Si–As_Si(-2). Brackets mark a point that the curve leaves out, as one charge's electrons are changing their state there or before it, and a dash one that wasn't obtained.", "points": ["-0.84 | -3.99 | 2.630 | 6.586", "-0.65 | -3.08 | 1.430 | 5.027", "-0.46 | -2.15 | 0.630 | 3.739", "-0.28 | -1.32 | 0.216 | 2.823", "0.00 | 0.00 | 0.000 | 1.743", "0.25 | 1.18 | 0.122 | 1.066", "0.50 | 2.36 | 0.411 | 0.555", "0.75 | 3.54 | 0.797 | 0.174", "1.00 | 4.73 | 1.311 | 0.000", "1.24 | 5.86 | 2.136 | 0.283", "1.34 | 6.32 | 2.663 | 0.634", "1.47 | 6.93 | 3.677 | 1.461", "1.58 | 7.46 | (5.002) | 2.678"]}, "host_crystal": {"primitive_cell_Å": ["4.9192 0.0000 0.0000", "-2.4596 4.2602 0.0000", "0.0000 0.0000 5.4160"], "supercell_matrix": [[-2, 1, 0], [-2, -3, 0], [2, 1, 2]], "nearest_image_Å": 13, "means_over_directions_in_r²SCAN": {"optical_permittivity": 2.4, "static_permittivity": 4.5, "mean_longitudinal_optical_phonon_meV": 124}, "masses_of_one_band_and_valley_in_HSE06": {"electron": {"density_of_states": 0.49, "harmonic_mean": 0.49}, "hole": {"density_of_states": 4.2, "harmonic_mean": 3.0}}}, "notes_on_the_results": {"notes_with_values_in_HSE06_unless_they_name_another_method": ["As_Si–As_Si(-1) is never the lowest charge (a negative U), by at least 0.33 eV: 0 and -2 are equal at 5.13 eV from the valence band's edge.", "In As_Si–As_Si(-2), As has left its site.", "A level that involves a strongly relaxed state can depend on the cell. "]}, "run_times": ["HSE06 relaxation and search for lower electronic states in our DFT code, 3 runs (144 atoms): 18 to 28 s each on one H100.", "HSE06 in our DFT code: both charges' relaxations, the points of both curves, and the searches for lower electronic states (144 atoms): 123 s on one H100.", "HSE06 relaxation of the perfect supercell, and band edges in the primitive cell, in our DFT code (144 atoms): 15 s on one H200.", "HSE06 electron–phonon couplings with the band edges in our DFT code (144 atoms): 111 s on one H100.", "DD-r²SCAN in our DFT code: both charges' relaxations, the points of both curves, and the searches for lower electronic states (144 atoms): 214 s on one H100.", "DD-r²SCAN relaxation of the perfect supercell, and band edges in the primitive cell, in our DFT code (144 atoms): 14 s on one H200.", "HISS in our DFT code: both charges' relaxations, the points of both curves, and the searches for lower electronic states (144 atoms): 232 s on one H100.", "HISS relaxation of the perfect supercell, and band edges in the primitive cell, in our DFT code (144 atoms): 24 s on one H200.", "r²SCAN in our DFT code: both charges' relaxations, the points of both curves, and the searches for lower electronic states (144 atoms): 563 s on 32 vCPUs (AMD EPYC 9755).", "r²SCAN relaxation of the perfect supercell, and band edges in the primitive cell, in our DFT code (144 atoms): 10 s on 32 vCPUs (AMD EPYC)."]}